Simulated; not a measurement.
{"material": "TaB on SiGe(110)", "family": "metallic compounds on silicon and germanium", "design": {"semiconductor": "SiGe", "face": "(110)", "contact": "TaB"}, "name": "TaB on SiGe(110)", "semiconductor": "SiGe", "semiconductor_face": "(110)", "contact": "TaB", "contact_structure": "relaxed from COD 2310099", "contact_space_group": "Cmcm", "spin": "none, so any magnetic order is left out", "terminating_element": null, "segregated_element": null, "method": "Periodic cells of alternating semiconductor and contact, each with two interfaces and its own orientation of the contact, which takes the strain. The learned potential PET-MAD chose each cell's endings and arrangement. Our DFT code then relaxed all but the semiconductor's middle in r²SCAN (PAW, 480 eV). A barrier joins r²SCAN's Fermi level to the bulk's HSE06 band edges through the electrostatic potential in that middle, with spin–orbit coupling in the valence edge. It and the interface energy are means of the cell's two interfaces. The interface energy is against the bulk semiconductor and the strained contact, whose strain energy is the learned potential's, at the chemical potentials given, and against the pure element for any added atoms. A relaxation has settled once its forces are under 0.12 eV/Å and the next step promises under 0.03 eV, or once they are under 0.35 eV/Å and two steps have gained under 0.03 eV.", "check_against_measurements": {"summary": "This method failed its comparison with measurements on such contacts. Against published barriers of 12 compound contacts on Si and Ge, half of them sputtered nitrides and most with one reading, it was 0.30 eV off (root mean square). The difference between two contacts was 0.36 eV off, which is worse than the 0.26 eV of predicting none, and had the right sign in only 7 of 18 pairs that differ by 0.2 eV or more. Three of the nitrides, including the worst miss, had an amorphous layer at the interface, which the calculation lacks, but it fails without them too. SiGe and interface energies are unchecked. So these values are this method's, and aren't known to be a real contact's.", "properties": {}}, "notes": ["every interface is clean and at 0 K; the search lets the outer 3 to 4 Å of each crystal mix, which for a reactive metal can take up most or all of the contact, as that may be only 11 Å thick", "the search is short and can miss the lowest arrangement, and the barriers have no image lowering or band bending", "the k-mesh is shifted to leave out the zone's centre, so states at a band's very edge aren't sampled; a negative barrier means that the Fermi level lies in the band, and its size is rough", "VASP supplied the band edges' small steps from the k-mesh to the true extrema, and the spin–orbit shift", "SiGe is an ordered crystal, which stands for the alloy with equal parts"], "electron_barrier_eV": 0.53, "hole_barrier_eV": 0.51, "hse06_band_gap_eV": 1.03, "interface_energy_J_per_m2": 1.7, "values_are": "means over the cells", "cells_without_a_result": 0, "barrier_standard_error_eV": 0.08, "barrier_standard_error_is": "from the 0.14 eV by which such a contact's cells usually scatter", "chemical_potentials_against_the_elements_eV": {"Si": 0.01, "Ge": 0.01, "Ta": -0.88, "B": -0.88}, "cells": [{"contact_face": "(110)", "contact_strains_percent": [1.5, -2.5], "area_angstrom2": 43.5, "formula": "B21Ge24Si26Ta24", "electron_barrier_eV": 0.45, "hole_barrier_eV": 0.58, "interface_energy_J_per_m2": 1.75, "k_mesh": [6, 4, 1], "largest_force_eV_per_angstrom": 0.05, "relaxation_settled": true, "thickest_mixed_layer_angstrom": 0.0, "contact_atoms": 45, "contact_atoms_over_3.6_angstrom_from_the_semiconductors": 30, "structure_from_the_learned_potential": {"lattice_angstrom": [[0.0, 5.545, 0.0], [-7.841, 0.0, 0.0], [-3.697, 2.671, 35.744]], "species": ["Ta", "Ta", "Ta", "B", "B", "B", "B", "B", "B", "Ta", "Ta", "Ta", "Ta", "Ta", "Ta", "Si", "Si", "Si", "Si", "Ge", "Ge", "Ge", "Si", "Ge", "Si", "Si", "Si", "Ge", "Ge", "Si", "Si", "Ge", "Ge", "Si", "Si", "Ge", "Ge", "Si", "Si", "Ge", "Ge", "Si", "Si", "Ge", "Ge", "Si", "Si", "Ge", "Ge", "Si", "Si", "Ge", "Ge", "Ge", "Ge", "Si", "Si", "Si", "Si", "Ge", "Ge", "Ge", "Ge", "Si", "Si", "B", "B", "B", "Ta", "Ta", "Ta", "Ta", "Ta", "Ta", "B", "B", "B", "B", "B", "B", "Ta", "Ta", "Ta", "Ta", "Ta", "Ta", "B", "B", "B", "B", "B", "B", "Ta", "Ta", "Ta"], "cartesian_positions_angstrom": [[-3.157, 0.686, -14.925], [-5.775, 4.384, -14.918], [-0.544, 2.531, -14.916], [-1.81, 4.34, -14.033], [-4.429, 2.485, -14.025], [-7.049, 0.64, -14.016], [-2.566, 2.604, -13.64], [-7.783, 4.451, -13.634], [-5.174, 0.757, -13.622], [-3.816, 4.422, -12.794], [-1.219, 0.704, -12.802], [-6.428, 2.57, -12.784], [-1.226, 3.467, -11.903], [-3.803, 1.604, -11.884], [-6.455, 5.312, -11.866], [-7.667, 1.752, -10.66], [-5.053, 3.602, -10.677], [-2.892, 5.001, -10.43], [-0.495, 5.08, -10.002], [-2.091, 1.772, -9.854], [-5.432, 1.311, -9.758], [-3.856, 4.258, -7.983], [-5.815, 2.824, -7.903], [-0.017, 4.122, -7.827], [-1.997, 2.783, -7.691], [-3.944, -0.01, -5.918], [0.03, -0.001, -5.896], [-5.867, 1.426, -5.905], [-1.969, 1.326, -5.83], [-1.96, 2.772, -3.921], [-5.881, 2.772, -3.921], [-3.921, 4.158, -3.921], [0.0, 4.158, -3.921], [0.0, 0.0, -1.96], [-3.921, 0.0, -1.96], [-1.96, 1.386, -1.96], [-5.881, 1.386, -1.96], [-5.881, 2.772, 0.0], [-1.96, 2.772, 0.0], [0.0, 4.158, 0.0], [-3.921, 4.158, 0.0], [-3.921, 0.0, 1.96], [0.0, 0.0, 1.96], [-5.881, 1.386, 1.96], [-1.96, 1.386, 1.96], [-1.96, 2.772, 3.921], [-5.881, 2.772, 3.921], [-3.921, 4.158, 3.921], [0.0, 4.158, 3.921], [-0.0, -0.005, 5.888], [-3.926, 0.005, 5.875], [-1.959, 1.38, 5.882], [-5.886, 1.389, 5.894], [-3.923, 4.146, 7.82], [-7.852, 4.145, 7.853], [-1.968, 2.768, 7.844], [-5.882, 2.774, 7.871], [-0.012, 5.576, 9.783], [-3.905, 5.504, 9.779], [-1.997, 1.406, 9.811], [-5.867, 1.364, 9.816], [-3.63, 4.449, 11.94], [-7.635, 4.552, 11.96], [-2.302, 2.36, 12.043], [-6.08, 2.21, 12.083], [-1.68, 4.23, 12.918], [-4.21, 2.475, 12.917], [-6.847, 0.604, 13.065], [-0.331, 2.431, 13.789], [-5.553, 4.292, 13.81], [-2.934, 0.596, 13.845], [-0.336, 5.197, 14.665], [-5.512, 1.494, 14.686], [-2.932, 3.347, 14.75], [-6.823, 3.3, 15.55], [-4.21, 5.154, 15.566], [-1.581, 1.458, 15.564], [-7.554, 1.58, 15.953], [-4.956, 3.433, 15.96], [-2.333, 5.277, 15.97], [-3.601, 1.528, 16.86], [-0.985, 3.377, 16.856], [-6.219, 5.224, 16.854], [-0.966, 0.576, 17.738], [-6.196, 2.425, 17.735], [-3.585, 4.275, 17.748], [-7.472, 4.228, 18.646], [-4.859, 0.532, 18.648], [-2.241, 2.379, 18.65], [-5.598, 4.35, 19.022], [-2.982, 0.653, 19.028], [-0.37, 2.501, 19.023], [-4.258, 2.458, 19.929], [-1.644, 4.306, 19.933], [-6.873, 0.611, 19.926]]}, "structure_relaxed_in_r2scan": {"lattice_angstrom": [[0.0, 5.545, 0.0], [-7.841, 0.0, 0.0], [-3.746, 2.742, 35.819]], "species": ["Ta", "Ta", "Ta", "B", "B", "B", "B", "B", "B", "Ta", "Ta", "Ta", "Ta", "Ta", "Ta", "Si", "Si", "Si", "Si", "Ge", "Ge", "Ge", "Si", "Ge", "Si", "Si", "Si", "Ge", "Ge", "Si", "Si", "Ge", "Ge", "Si", "Si", "Ge", "Ge", "Si", "Si", "Ge", "Ge", "Si", "Si", "Ge", "Ge", "Si", "Si", "Ge", "Ge", "Si", "Si", "Ge", "Ge", "Ge", "Ge", "Si", "Si", "Si", "Si", "Ge", "Ge", "Ge", "Ge", "Si", "Si", "B", "B", "B", "Ta", "Ta", "Ta", "Ta", "Ta", "Ta", "B", "B", "B", "B", "B", "B", "Ta", "Ta", "Ta", "Ta", "Ta", "Ta", "B", "B", "B", "B", "B", "B", "Ta", "Ta", "Ta"], "cartesian_positions_angstrom": [[-3.12, 0.652, -14.929], [-5.74, 4.359, -14.931], [-0.51, 2.499, -14.924], [-1.767, 4.314, -14.054], [-4.377, 2.455, -14.053], [-7.005, 0.618, -14.053], [-2.543, 2.586, -13.646], [-7.761, 4.438, -13.647], [-5.149, 0.744, -13.643], [-3.793, 4.403, -12.825], [-1.187, 0.7, -12.834], [-6.399, 2.573, -12.861], [-1.202, 3.441, -11.892], [-3.784, 1.583, -11.846], [-6.428, 5.299, -11.856], [-7.563, 1.766, -10.675], [-5.092, 3.529, -10.681], [-2.86, 4.957, -10.44], [-0.442, 5.032, -9.997], [-2.02, 1.745, -9.849], [-5.346, 1.19, -9.665], [-3.882, 4.269, -8.004], [-5.836, 2.805, -7.881], [-0.033, 4.131, -7.803], [-2.01, 2.784, -7.688], [-3.942, -0.01, -5.918], [0.022, 0.012, -5.88], [-5.87, 1.419, -5.892], [-1.979, 1.334, -5.825], [-1.96, 2.772, -3.921], [-5.881, 2.772, -3.921], [-3.921, 4.158, -3.921], [0.0, 4.158, -3.921], [0.0, 0.0, -1.96], [-3.921, 0.0, -1.96], [-1.96, 1.386, -1.96], [-5.881, 1.386, -1.96], [-5.881, 2.772, 0.0], [-1.96, 2.772, 0.0], [0.0, 4.158, 0.0], [-3.921, 4.158, 0.0], [-3.921, 0.0, 1.96], [0.0, 0.0, 1.96], [-5.881, 1.386, 1.96], [-1.96, 1.386, 1.96], [-1.96, 2.772, 3.921], [-5.881, 2.772, 3.921], [-3.921, 4.158, 3.921], [0.0, 4.158, 3.921], [0.009, -0.011, 5.889], [-3.922, 0.003, 5.873], [-1.95, 1.376, 5.878], [-5.884, 1.391, 5.896], [-3.914, 4.135, 7.807], [-7.84, 4.148, 7.858], [-1.951, 2.764, 7.828], [-5.875, 2.765, 7.876], [-0.014, 5.563, 9.794], [-3.882, 5.511, 9.742], [-1.98, 1.439, 9.818], [-5.858, 1.364, 9.836], [-3.631, 4.532, 11.944], [-7.622, 4.56, 11.994], [-2.305, 2.377, 12.054], [-6.059, 2.206, 12.115], [-1.703, 4.274, 12.955], [-4.198, 2.516, 12.959], [-6.862, 0.638, 13.096], [-0.34, 2.478, 13.805], [-5.563, 4.326, 13.812], [-2.938, 0.646, 13.872], [-0.338, 5.238, 14.755], [-5.53, 1.529, 14.761], [-2.938, 3.394, 14.809], [-6.824, 3.343, 15.596], [-4.22, 5.201, 15.599], [-1.588, 1.507, 15.598], [-7.577, 1.629, 16.014], [-4.975, 3.483, 16.017], [-2.348, 5.331, 16.033], [-3.618, 1.581, 16.89], [-0.999, 3.432, 16.887], [-6.235, 5.276, 16.88], [-0.982, 0.628, 17.817], [-6.215, 2.478, 17.806], [-3.6, 4.322, 17.818], [-7.483, 4.277, 18.694], [-4.867, 0.579, 18.692], [-2.254, 2.43, 18.689], [-5.617, 4.402, 19.089], [-3.006, 0.704, 19.09], [-0.389, 2.556, 19.088], [-4.274, 2.509, 19.964], [-1.656, 4.358, 19.967], [-6.885, 0.662, 19.975]]}}, {"contact_face": "(010)", "contact_strains_percent": [3.6, 1.5], "area_angstrom2": 65.2, "formula": "B36Ge39Si41Ta36", "electron_barrier_eV": 0.59, "hole_barrier_eV": 0.44, "interface_energy_J_per_m2": 1.74, "k_mesh": [4, 4, 1], "largest_force_eV_per_angstrom": 0.102, "relaxation_settled": true, "thickest_mixed_layer_angstrom": 0.0, "contact_atoms": 72, "contact_atoms_over_3.6_angstrom_from_the_semiconductors": 39, "structure_from_the_learned_potential": {"lattice_angstrom": [[3.921, 5.545, 0.0], [-7.841, 5.545, 0.0], [-1.328, 0.875, 38.653]], "species": ["Ta", "Ta", "Ta", "Ta", "Ta", "Ta", "B", "B", "B", "B", "B", "B", "B", "B", "B", "B", "B", "B", "Ta", "Ta", "Ta", "Ta", "Ta", "Ta", "Si", "Si", "Si", "Ge", "Ge", "Si", "Ge", "Si", "Ge", "Si", "Ge", "Ge", "Si", "Si", "Ge", "Si", "Si", "Ge", "Ge", "Si", "Si", "Si", "Ge", "Ge", "Ge", "Si", "Si", "Si", "Ge", "Ge", "Ge", "Si", "Si", "Si", "Ge", "Ge", "Ge", "Si", "Si", "Si", "Ge", "Ge", "Ge", "Si", "Si", "Si", "Ge", "Ge", "Ge", "Si", "Si", "Si", "Ge", "Ge", "Ge", "Si", "Si", "Si", "Ge", "Ge", "Ge", "Ge", "Ge", "Si", "Si", "Ge", "Si", "Si", "Ge", "Si", "Ge", "Si", "Ge", "Ge", "Si", "Ge", "Ge", "Si", "Si", "Si", "Ta", "Ta", "Ta", "Ta", "Ta", "Ta", "B", "B", "B", "B", "B", "B", "B", "B", "B", "B", "B", "B", "Ta", "Ta", "Ta", "Ta", "Ta", "Ta", "Ta", "Ta", "Ta", "Ta", "Ta", "Ta", "B", "B", "B", "B", "B", "B", "B", "B", "B", "B", "B", "B", "Ta", "Ta", "Ta", "Ta", "Ta", "Ta"], "cartesian_positions_angstrom": [[-1.307, 2.996, -16.281], [0.649, 5.764, -16.279], [-6.546, 6.696, -16.28], [-4.589, 9.464, -16.279], [-3.927, 4.844, -16.271], [-1.969, 7.616, -16.27], [2.932, 6.23, -15.565], [0.32, 8.083, -15.552], [-1.632, 5.302, -15.554], [-2.299, 9.92, -15.554], [-4.269, 7.155, -15.551], [0.972, 3.456, -15.523], [1.633, 7.148, -14.601], [-2.951, 6.224, -14.595], [-3.608, 10.856, -14.597], [-0.324, 4.382, -14.584], [-5.57, 8.074, -14.581], [-0.984, 9.002, -14.561], [-5.267, 5.762, -13.767], [-0.635, 6.686, -13.758], [1.975, 4.867, -13.756], [-0.024, 2.049, -13.756], [-2.577, 3.909, -13.746], [-3.303, 8.552, -13.744], [-2.971, 6.232, -12.506], [1.612, 7.201, -12.392], [-3.572, 10.787, -12.365], [-5.637, 8.09, -12.168], [-0.244, 4.359, -12.137], [-1.735, 8.036, -11.703], [-4.126, 4.348, -11.591], [-7.759, 5.639, -9.974], [1.89, 6.806, -9.937], [-0.039, 5.362, -9.845], [-5.847, 7.091, -9.804], [-1.898, 6.869, -9.635], [-3.942, 5.643, -9.632], [-1.998, 2.692, -7.944], [-3.876, 9.777, -7.946], [1.997, 2.849, -7.834], [-1.95, 8.346, -7.781], [-0.037, 4.083, -7.842], [-3.905, 4.146, -7.776], [-3.913, 5.552, -5.851], [-7.825, 5.558, -5.918], [-0.016, 5.521, -5.9], [-1.958, 6.93, -5.854], [-5.861, 6.954, -5.895], [1.949, 6.916, -5.916], [-1.96, 8.317, -3.921], [-5.881, 8.317, -3.921], [-1.96, 2.772, -3.921], [-3.921, 4.158, -3.921], [-3.921, 9.703, -3.921], [0.0, 4.158, -3.921], [-3.921, 5.545, -1.96], [0.0, 0.0, -1.96], [0.0, 5.545, -1.96], [-1.96, 6.931, -1.96], [-5.881, 6.931, -1.96], [1.96, 6.931, -1.96], [-1.96, 8.317, 0.0], [-5.881, 8.317, 0.0], [-1.96, 2.772, 0.0], [-3.921, 4.158, 0.0], [-3.921, 9.703, 0.0], [0.0, 4.158, 0.0], [-3.921, 5.545, 1.96], [-7.841, 5.545, 1.96], [0.0, 5.545, 1.96], [-1.96, 6.931, 1.96], [-5.881, 6.931, 1.96], [1.96, 6.931, 1.96], [-1.96, 8.317, 3.921], [1.96, 2.772, 3.921], [-1.96, 2.772, 3.921], [-3.921, 4.158, 3.921], [-3.921, 9.703, 3.921], [0.0, 4.158, 3.921], [-3.922, 5.551, 5.852], [-7.83, 5.565, 5.905], [-0.022, 5.515, 5.902], [-1.963, 6.926, 5.854], [-5.864, 6.958, 5.906], [1.938, 6.916, 5.916], [-3.927, 4.152, 7.781], [-0.044, 4.067, 7.837], [-1.96, 8.336, 7.783], [-5.848, 8.38, 7.867], [-3.883, 9.77, 7.913], [-2.019, 2.694, 7.944], [-3.977, 5.642, 9.646], [-1.917, 6.841, 9.63], [-0.058, 5.338, 9.839], [-5.838, 7.151, 9.901], [-7.763, 5.678, 9.891], [1.862, 6.796, 9.928], [-4.122, 4.288, 11.575], [-1.724, 7.969, 11.71], [-0.241, 4.311, 12.124], [-3.588, 10.713, 12.266], [-5.663, 8.005, 12.337], [1.581, 7.162, 12.397], [-2.994, 6.183, 12.505], [-3.342, 8.484, 13.744], [-2.598, 3.864, 13.749], [1.936, 4.799, 13.754], [-0.044, 2.021, 13.758], [-0.658, 6.634, 13.759], [-5.279, 5.724, 13.773], [-1.009, 8.952, 14.553], [-5.597, 8.025, 14.585], [-0.353, 4.334, 14.589], [-3.634, 10.81, 14.59], [1.611, 7.095, 14.596], [-2.973, 6.175, 14.599], [-2.324, 9.87, 15.537], [0.947, 3.408, 15.538], [2.911, 6.178, 15.549], [0.299, 8.032, 15.549], [-1.654, 5.252, 15.559], [-4.289, 7.103, 15.564], [-1.989, 7.567, 16.271], [-3.95, 4.791, 16.273], [-4.608, 9.416, 16.276], [-6.57, 6.64, 16.278], [0.629, 5.716, 16.281], [-1.332, 2.942, 16.282], [2.911, 6.179, 18.095], [0.951, 3.408, 18.095], [0.296, 8.029, 18.091], [-1.664, 5.257, 18.093], [-2.316, 9.876, 18.09], [-4.278, 7.104, 18.092], [0.622, 5.718, 18.802], [-1.338, 2.946, 18.801], [-1.991, 7.566, 18.8], [-3.952, 4.794, 18.8], [-4.604, 9.414, 18.802], [-6.565, 6.641, 18.803], [1.931, 4.793, 19.852], [-0.03, 2.021, 19.85], [-0.684, 6.642, 19.85], [-2.644, 3.87, 19.85], [-3.297, 8.49, 19.851], [-5.258, 5.717, 19.852], [-0.356, 4.332, 20.559], [1.603, 7.104, 20.558], [-2.97, 6.18, 20.56], [-1.011, 8.952, 20.561], [-5.584, 8.027, 20.562], [-3.623, 10.799, 20.562]]}, "structure_relaxed_in_r2scan": {"lattice_angstrom": [[3.921, 5.545, 0.0], [-7.841, 5.545, 0.0], [-1.324, 0.878, 38.59]], "species": ["Ta", "Ta", "Ta", "Ta", "Ta", "Ta", "B", "B", "B", "B", "B", "B", "B", "B", "B", "B", "B", "B", "Ta", "Ta", "Ta", "Ta", "Ta", "Ta", "Si", "Si", "Si", "Ge", "Ge", "Si", "Ge", "Si", "Ge", "Si", "Ge", "Ge", "Si", "Si", "Ge", "Si", "Si", "Ge", "Ge", "Si", "Si", "Si", "Ge", "Ge", "Ge", "Si", "Si", "Si", "Ge", "Ge", "Ge", "Si", "Si", "Si", "Ge", "Ge", "Ge", "Si", "Si", "Si", "Ge", "Ge", "Ge", "Si", "Si", "Si", "Ge", "Ge", "Ge", "Si", "Si", "Si", "Ge", "Ge", "Ge", "Si", "Si", "Si", "Ge", "Ge", "Ge", "Ge", "Ge", "Si", "Si", "Ge", "Si", "Si", "Ge", "Si", "Ge", "Si", "Ge", "Ge", "Si", "Ge", "Ge", "Si", "Si", "Si", "Ta", "Ta", "Ta", "Ta", "Ta", "Ta", "B", "B", "B", "B", "B", "B", "B", "B", "B", "B", "B", "B", "Ta", "Ta", "Ta", "Ta", "Ta", "Ta", "Ta", "Ta", "Ta", "Ta", "Ta", "Ta", "B", "B", "B", "B", "B", "B", "B", "B", "B", "B", "B", "B", "Ta", "Ta", "Ta", "Ta", "Ta", "Ta"], "cartesian_positions_angstrom": [[-1.318, 2.978, -16.241], [0.65, 5.764, -16.235], [-6.553, 6.678, -16.234], [-4.584, 9.459, -16.24], [-3.93, 4.833, -16.23], [-1.971, 7.608, -16.23], [2.93, 6.22, -15.519], [0.318, 8.077, -15.493], [-1.626, 5.287, -15.525], [-2.297, 9.911, -15.491], [-4.278, 7.149, -15.523], [0.968, 3.447, -15.503], [1.63, 7.139, -14.546], [-2.952, 6.219, -14.556], [-3.613, 10.845, -14.544], [-0.323, 4.37, -14.561], [-5.579, 8.066, -14.556], [-0.989, 8.995, -14.51], [-5.256, 5.761, -13.712], [-0.651, 6.676, -13.715], [1.986, 4.855, -13.725], [-0.046, 2.037, -13.718], [-2.57, 3.916, -13.7], [-3.318, 8.527, -13.701], [-2.953, 6.227, -12.452], [1.534, 7.238, -12.32], [-3.508, 10.733, -12.3], [-5.655, 8.084, -12.175], [-0.242, 4.366, -12.143], [-1.723, 8.063, -11.717], [-4.124, 4.343, -11.589], [-7.758, 5.65, -9.964], [1.884, 6.807, -9.932], [-0.045, 5.358, -9.84], [-5.838, 7.107, -9.802], [-1.905, 6.874, -9.65], [-3.932, 5.652, -9.631], [-2.009, 2.694, -7.934], [-3.868, 9.782, -7.944], [2.0, 2.867, -7.831], [-1.948, 8.347, -7.786], [-0.048, 4.075, -7.842], [-3.912, 4.151, -7.783], [-3.912, 5.55, -5.855], [-7.824, 5.562, -5.923], [-0.024, 5.52, -5.902], [-1.961, 6.935, -5.861], [-5.857, 6.957, -5.9], [1.944, 6.912, -5.919], [-1.96, 8.317, -3.921], [-5.881, 8.317, -3.921], [-1.96, 2.772, -3.921], [-3.921, 4.158, -3.921], [-3.921, 9.703, -3.921], [0.0, 4.158, -3.921], [-3.921, 5.545, -1.96], [0.0, 0.0, -1.96], [0.0, 5.545, -1.96], [-1.96, 6.931, -1.96], [-5.881, 6.931, -1.96], [1.96, 6.931, -1.96], [-1.96, 8.317, 0.0], [-5.881, 8.317, 0.0], [-1.96, 2.772, 0.0], [-3.921, 4.158, 0.0], [-3.921, 9.703, 0.0], [0.0, 4.158, 0.0], [-3.921, 5.545, 1.96], [-7.841, 5.545, 1.96], [0.0, 5.545, 1.96], [-1.96, 6.931, 1.96], [-5.881, 6.931, 1.96], [1.96, 6.931, 1.96], [-1.96, 8.317, 3.921], [1.96, 2.772, 3.921], [-1.96, 2.772, 3.921], [-3.921, 4.158, 3.921], [-3.921, 9.703, 3.921], [0.0, 4.158, 3.921], [-3.922, 5.551, 5.857], [-7.828, 5.569, 5.912], [-0.029, 5.517, 5.903], [-1.967, 6.932, 5.862], [-5.861, 6.964, 5.91], [1.935, 6.915, 5.921], [-3.932, 4.16, 7.793], [-0.053, 4.065, 7.839], [-1.957, 8.339, 7.793], [-5.844, 8.403, 7.858], [-3.875, 9.778, 7.918], [-2.028, 2.701, 7.935], [-3.968, 5.656, 9.652], [-1.924, 6.852, 9.653], [-0.06, 5.338, 9.839], [-5.835, 7.173, 9.893], [-7.764, 5.702, 9.873], [1.858, 6.805, 9.928], [-4.121, 4.294, 11.586], [-1.721, 8.009, 11.734], [-0.249, 4.33, 12.142], [-3.509, 10.647, 12.198], [-5.673, 8.004, 12.298], [1.545, 7.167, 12.341], [-2.965, 6.18, 12.458], [-3.351, 8.462, 13.709], [-2.582, 3.871, 13.706], [1.954, 4.791, 13.742], [-0.054, 2.009, 13.732], [-0.664, 6.632, 13.727], [-5.264, 5.733, 13.724], [-1.001, 8.946, 14.525], [-5.602, 8.02, 14.554], [-0.34, 4.324, 14.575], [-3.634, 10.802, 14.574], [1.61, 7.096, 14.563], [-2.967, 6.173, 14.565], [-2.318, 9.864, 15.499], [0.949, 3.4, 15.526], [2.91, 6.175, 15.53], [0.302, 8.03, 15.506], [-1.644, 5.242, 15.537], [-4.294, 7.101, 15.54], [-1.989, 7.564, 16.243], [-3.949, 4.786, 16.242], [-4.606, 9.404, 16.254], [-6.565, 6.634, 16.253], [0.634, 5.718, 16.252], [-1.337, 2.93, 16.259], [2.912, 6.174, 18.061], [0.952, 3.401, 18.063], [0.301, 8.021, 18.064], [-1.663, 5.253, 18.065], [-2.315, 9.871, 18.07], [-4.278, 7.096, 18.064], [0.627, 5.712, 18.779], [-1.335, 2.939, 18.778], [-1.988, 7.559, 18.778], [-3.947, 4.787, 18.779], [-4.604, 9.408, 18.783], [-6.565, 6.636, 18.782], [1.932, 4.787, 19.831], [-0.03, 2.015, 19.83], [-0.679, 6.636, 19.826], [-2.641, 3.863, 19.824], [-3.298, 8.484, 19.827], [-5.257, 5.714, 19.829], [-0.354, 4.327, 20.544], [1.606, 7.098, 20.546], [-2.969, 6.176, 20.541], [-1.007, 8.946, 20.535], [-5.584, 8.018, 20.544], [-3.624, 10.796, 20.541]]}}, {"contact_face": "(010)", "contact_strains_percent": [-2.3, -4.3], "area_angstrom2": 87.0, "formula": "B54Ge53Si53Ta54", "electron_barrier_eV": 0.54, "hole_barrier_eV": 0.5, "interface_energy_J_per_m2": 1.6, "k_mesh": [4, 4, 1], "largest_force_eV_per_angstrom": 0.078, "relaxation_settled": true, "thickest_mixed_layer_angstrom": 0.0, "contact_atoms": 108, "contact_atoms_over_3.6_angstrom_from_the_semiconductors": 71, "structure_from_the_learned_potential": {"lattice_angstrom": [[7.841, 5.545, 0.0], [-7.841, 5.545, 0.0], [-0.008, -0.049, 39.046]], "species": ["Ta", "Ta", "Ta", "Ta", "Ta", "Ta", "Ta", "Ta", "Ta", "B", "B", "B", "B", "B", "B", "B", "B", "B", "B", "B", "B", "B", "B", "B", "B", "B", "B", "Ta", "Ta", "Ta", "Ta", "Ta", "Ta", "Ta", "Ta", "Ta", "Si", "Si", "Si", "Si", "Si", "Ge", "Ge", "Ge", "Ge", "Si", "Si", "Ge", "Ge", "Ge", "Si", "Si", "Ge", "Si", "Ge", "Si", "Ge", "Si", "Ge", "Si", "Ge", "Si", "Si", "Si", "Si", "Ge", "Ge", "Ge", "Ge", "Si", "Si", "Si", "Si", "Ge", "Ge", "Ge", "Ge", "Si", "Si", "Si", "Si", "Ge", "Ge", "Ge", "Ge", "Si", "Si", "Si", "Si", "Ge", "Ge", "Ge", "Ge", "Si", "Si", "Si", "Si", "Ge", "Ge", "Ge", "Ge", "Si", "Si", "Si", "Si", "Ge", "Ge", "Ge", "Ge", "Si", "Si", "Si", "Si", "Ge", "Ge", "Ge", "Ge", "Ge", "Ge", "Si", "Si", "Ge", "Si", "Ge", "Si", "Ge", "Si", "Si", "Si", "Ge", "Ge", "Ge", "Si", "Ge", "Ge", "Ge", "Ge", "Ge", "Si", "Si", "Si", "Si", "Ta", "Ta", "Ta", "Ta", "Ta", "Ta", "Ta", "Ta", "Ta", "B", "B", "B", "B", "B", "B", "B", "B", "B", "B", "B", "B", "B", "B", "B", "B", "B", "B", "Ta", "Ta", "Ta", "Ta", "Ta", "Ta", "Ta", "Ta", "Ta", "Ta", "Ta", "Ta", "Ta", "Ta", "Ta", "Ta", "Ta", "Ta", "B", "B", "B", "B", "B", "B", "B", "B", "B", "B", "B", "B", "B", "B", "B", "B", "B", "B", "Ta", "Ta", "Ta", "Ta", "Ta", "Ta", "Ta", "Ta", "Ta"], "cartesian_positions_angstrom": [[-1.166, 3.738, -16.359], [3.18, 3.136, -16.354], [-2.912, 6.211, -16.355], [5.8, 4.982, -16.35], [1.447, 5.597, -16.35], [0.574, 1.279, -16.346], [4.057, 7.441, -16.345], [-0.298, 8.061, -16.34], [-5.526, 4.359, -16.338], [-0.742, 5.894, -15.563], [-2.486, 8.366, -15.562], [-3.337, 4.056, -15.556], [1.009, 3.436, -15.548], [-5.079, 6.526, -15.552], [-1.598, 1.586, -15.542], [3.616, 5.291, -15.538], [0.14, 10.206, -15.515], [1.876, 7.755, -15.512], [0.137, 4.662, -14.647], [4.483, 4.057, -14.637], [-2.464, 2.822, -14.632], [-1.62, 7.123, -14.615], [-4.198, 5.298, -14.614], [1.881, 2.211, -14.611], [7.113, 5.898, -14.595], [2.748, 6.519, -14.587], [1.006, 8.979, -14.557], [0.53, 6.801, -13.744], [-6.352, 5.602, -13.741], [-1.218, 9.281, -13.724], [-2.02, 4.956, -13.72], [3.228, 8.689, -13.722], [4.937, 6.214, -13.718], [-3.794, 7.472, -13.711], [-0.29, 2.499, -13.705], [2.298, 4.37, -13.697], [-1.643, 7.168, -12.228], [2.678, 6.61, -12.23], [-4.158, 5.246, -12.196], [7.195, 5.788, -12.207], [1.896, 2.21, -12.168], [0.99, 8.975, -11.955], [0.109, 4.609, -11.946], [-2.413, 2.685, -11.888], [4.376, 4.257, -11.856], [-3.987, 5.632, -9.853], [-0.112, 0.246, -9.864], [1.923, 1.523, -9.812], [-1.9, 6.84, -9.815], [2.086, 6.7, -9.808], [0.046, 5.445, -9.699], [4.062, 5.376, -9.676], [-2.088, 1.54, -9.626], [1.971, 8.313, -7.985], [-0.0, 9.729, -8.001], [-1.894, 8.266, -7.883], [-3.98, 4.228, -7.881], [1.971, 2.779, -7.803], [0.012, 4.12, -7.747], [-2.029, 2.879, -7.719], [3.988, 4.059, -7.736], [-3.936, 5.562, -5.884], [0.001, -0.041, -5.94], [0.026, 5.567, -5.855], [3.917, 5.554, -5.868], [1.968, 6.978, -5.937], [-1.938, 6.922, -5.886], [5.884, 6.917, -5.861], [-5.898, 6.916, -5.87], [-1.96, 8.317, -3.921], [1.96, 2.772, -3.921], [1.96, 8.317, -3.921], [-1.96, 2.772, -3.921], [-3.921, 4.158, -3.921], [0.0, 9.703, -3.921], [0.0, 4.158, -3.921], [3.921, 4.158, -3.921], [0.0, 0.0, -1.96], [3.921, 5.545, -1.96], [-3.921, 5.545, -1.96], [0.0, 5.545, -1.96], [-1.96, 6.931, -1.96], [-5.881, 6.931, -1.96], [1.96, 6.931, -1.96], [5.881, 6.931, -1.96], [1.96, 2.772, 0.0], [-1.96, 2.772, 0.0], [-1.96, 8.317, 0.0], [1.96, 8.317, 0.0], [0.0, 9.703, 0.0], [3.921, 4.158, 0.0], [-3.921, 4.158, 0.0], [0.0, 4.158, 0.0], [3.921, 5.545, 1.96], [0.0, 5.545, 1.96], [-7.841, 5.545, 1.96], [-3.921, 5.545, 1.96], [-5.881, 6.931, 1.96], [5.881, 6.931, 1.96], [-1.96, 6.931, 1.96], [1.96, 6.931, 1.96], [-1.96, 2.772, 3.921], [1.96, 8.317, 3.921], [1.96, 2.772, 3.921], [-1.96, 8.317, 3.921], [3.921, 4.158, 3.921], [0.0, 4.158, 3.921], [0.0, 9.703, 3.921], [-3.921, 4.158, 3.921], [-0.004, 5.503, 5.94], [-3.931, 5.549, 5.874], [3.899, 5.567, 5.869], [0.013, 0.021, 5.857], [5.895, 6.928, 5.892], [1.935, 6.92, 5.874], [-5.883, 6.969, 5.934], [-1.964, 6.912, 5.86], [-3.87, 4.065, 7.756], [-0.005, 9.668, 7.755], [-2.033, 8.408, 7.726], [1.952, 8.328, 7.809], [3.848, 4.2, 7.834], [-1.902, 2.73, 7.891], [-0.007, 4.186, 8.0], [1.951, 2.753, 7.982], [-2.107, 7.065, 9.637], [-3.811, 5.374, 9.709], [0.03, 10.978, 9.721], [3.848, 5.669, 9.728], [5.94, 6.847, 9.823], [-5.789, 6.718, 9.845], [1.894, 7.071, 9.82], [-0.13, 5.772, 9.884], [1.01, 3.339, 11.918], [-3.475, 4.211, 11.874], [-2.419, 8.205, 11.91], [0.091, 10.124, 11.972], [3.663, 5.127, 12.039], [1.886, 7.696, 12.214], [-0.63, 5.728, 12.239], [-1.65, 1.58, 12.263], [-5.16, 6.566, 12.278], [-5.554, 4.322, 13.725], [-0.306, 7.999, 13.734], [4.036, 7.406, 13.745], [-2.905, 6.173, 13.745], [5.8, 4.913, 13.758], [-1.221, 3.69, 13.755], [3.216, 3.097, 13.778], [0.523, 1.213, 13.779], [1.485, 5.546, 13.786], [-5.102, 6.473, 14.622], [-0.736, 5.852, 14.634], [0.998, 3.387, 14.613], [1.87, 7.704, 14.644], [-1.631, 1.529, 14.65], [-3.367, 4.006, 14.664], [-2.478, 8.321, 14.673], [0.123, 10.16, 14.681], [3.629, 5.246, 14.691], [0.13, 4.613, 15.556], [1.867, 2.16, 15.555], [-4.233, 5.242, 15.564], [0.998, 8.932, 15.579], [-1.607, 7.083, 15.579], [7.089, 5.846, 15.597], [-2.496, 2.772, 15.59], [2.751, 6.477, 15.596], [4.494, 4.008, 15.605], [0.564, 6.776, 16.382], [-0.31, 2.466, 16.379], [-3.792, 7.389, 16.385], [-6.403, 5.546, 16.383], [-2.05, 4.932, 16.383], [3.17, 8.632, 16.385], [-1.176, 9.234, 16.395], [2.304, 4.308, 16.388], [4.922, 6.164, 16.397], [2.74, 6.471, 18.259], [0.128, 4.621, 18.257], [-2.486, 2.776, 18.257], [1.0, 8.934, 18.264], [-1.614, 7.083, 18.261], [-4.228, 5.238, 18.261], [7.101, 5.853, 18.259], [4.485, 4.004, 18.26], [1.87, 2.156, 18.257], [0.565, 6.778, 19.042], [-2.05, 4.929, 19.041], [3.178, 8.626, 19.041], [-1.178, 9.241, 19.042], [-3.792, 7.393, 19.042], [-6.405, 5.545, 19.042], [4.921, 6.162, 19.038], [2.307, 4.313, 19.039], [-0.307, 2.465, 19.038], [1.435, 5.546, 20.043], [-1.178, 3.696, 20.044], [4.049, 7.394, 20.043], [-0.307, 8.009, 20.046], [-2.92, 6.161, 20.047], [-5.534, 4.313, 20.046], [5.792, 4.929, 20.044], [3.178, 3.081, 20.045], [0.565, 1.232, 20.044], [-0.741, 5.854, 20.826], [-3.358, 4.004, 20.826], [1.87, 7.702, 20.829], [-2.485, 8.319, 20.828], [-5.101, 6.468, 20.827], [0.129, 10.165, 20.829], [3.613, 5.239, 20.822], [1.0, 3.388, 20.82], [-1.614, 1.539, 20.822]]}, "structure_relaxed_in_r2scan": {"lattice_angstrom": [[7.841, 5.545, 0.0], [-7.841, 5.545, 0.0], [0.077, -0.17, 39.046]], "species": ["Ta", "Ta", "Ta", "Ta", "Ta", "Ta", "Ta", "Ta", "Ta", "B", "B", "B", "B", "B", "B", "B", "B", "B", "B", "B", "B", "B", "B", "B", "B", "B", "B", "Ta", "Ta", "Ta", "Ta", "Ta", "Ta", "Ta", "Ta", "Ta", "Si", "Si", "Si", "Si", "Si", "Ge", "Ge", "Ge", "Ge", "Si", "Si", "Ge", "Ge", "Ge", "Si", "Si", "Ge", "Si", "Ge", "Si", "Ge", "Si", "Ge", "Si", "Ge", "Si", "Si", "Si", "Si", "Ge", "Ge", "Ge", "Ge", "Si", "Si", "Si", "Si", "Ge", "Ge", "Ge", "Ge", "Si", "Si", "Si", "Si", "Ge", "Ge", "Ge", "Ge", "Si", "Si", "Si", "Si", "Ge", "Ge", "Ge", "Ge", "Si", "Si", "Si", "Si", "Ge", "Ge", "Ge", "Ge", "Si", "Si", "Si", "Si", "Ge", "Ge", "Ge", "Ge", "Si", "Si", "Si", "Si", "Ge", "Ge", "Ge", "Ge", "Ge", "Ge", "Si", "Si", "Ge", "Si", "Ge", "Si", "Ge", "Si", "Si", "Si", "Ge", "Ge", "Ge", "Si", "Ge", "Ge", "Ge", "Ge", "Ge", "Si", "Si", "Si", "Si", "Ta", "Ta", "Ta", "Ta", "Ta", "Ta", "Ta", "Ta", "Ta", "B", "B", "B", "B", "B", "B", "B", "B", "B", "B", "B", "B", "B", "B", "B", "B", "B", "B", "Ta", "Ta", "Ta", "Ta", "Ta", "Ta", "Ta", "Ta", "Ta", "Ta", "Ta", "Ta", "Ta", "Ta", "Ta", "Ta", "Ta", "Ta", "B", "B", "B", "B", "B", "B", "B", "B", "B", "B", "B", "B", "B", "B", "B", "B", "B", "B", "Ta", "Ta", "Ta", "Ta", "Ta", "Ta", "Ta", "Ta", "Ta"], "cartesian_positions_angstrom": [[-1.203, 3.794, -16.354], [3.144, 3.182, -16.349], [-2.95, 6.269, -16.36], [5.766, 5.035, -16.339], [1.409, 5.651, -16.367], [0.533, 1.334, -16.334], [4.017, 7.493, -16.354], [-0.344, 8.114, -16.338], [-5.566, 4.422, -16.339], [-0.775, 5.953, -15.566], [-2.521, 8.422, -15.551], [-3.382, 4.112, -15.564], [0.974, 3.494, -15.542], [-5.126, 6.577, -15.55], [-1.645, 1.646, -15.517], [3.58, 5.335, -15.546], [0.096, 10.263, -15.504], [1.84, 7.808, -15.547], [0.115, 4.737, -14.637], [4.447, 4.104, -14.607], [-2.522, 2.881, -14.613], [-1.661, 7.175, -14.612], [-4.236, 5.358, -14.615], [1.835, 2.26, -14.596], [7.075, 5.96, -14.562], [2.706, 6.563, -14.619], [0.973, 9.026, -14.568], [0.514, 6.87, -13.757], [-6.399, 5.651, -13.711], [-1.245, 9.34, -13.664], [-2.06, 5.018, -13.732], [3.173, 8.725, -13.732], [4.859, 6.256, -13.719], [-3.831, 7.51, -13.709], [-0.337, 2.597, -13.691], [2.277, 4.424, -13.703], [-1.628, 7.236, -12.186], [2.612, 6.718, -12.206], [-4.249, 5.223, -12.173], [7.062, 5.981, -12.227], [1.836, 2.294, -12.112], [0.556, 9.566, -11.551], [0.098, 4.627, -11.964], [-2.45, 2.692, -11.807], [4.342, 4.288, -11.859], [-3.978, 5.65, -9.85], [-0.032, 0.153, -9.785], [1.928, 1.546, -9.784], [-1.89, 6.851, -9.811], [2.102, 6.705, -9.8], [0.062, 5.45, -9.705], [4.043, 5.336, -9.639], [-2.056, 1.421, -9.618], [1.993, 8.297, -7.955], [0.018, 9.711, -7.893], [-1.883, 8.261, -7.855], [-3.961, 4.208, -7.901], [1.969, 2.783, -7.771], [0.01, 4.114, -7.759], [-2.006, 2.844, -7.75], [3.991, 4.03, -7.708], [-3.924, 5.545, -5.896], [0.005, -0.022, -5.894], [0.022, 5.556, -5.858], [3.929, 5.548, -5.862], [1.972, 6.954, -5.925], [-1.936, 6.908, -5.879], [5.884, 6.922, -5.859], [-5.884, 6.905, -5.858], [-1.96, 8.317, -3.921], [1.96, 2.772, -3.921], [1.96, 8.317, -3.921], [-1.96, 2.772, -3.921], [-3.921, 4.158, -3.921], [0.0, 9.703, -3.921], [0.0, 4.158, -3.921], [3.921, 4.158, -3.921], [0.0, 0.0, -1.96], [3.921, 5.545, -1.96], [-3.921, 5.545, -1.96], [0.0, 5.545, -1.96], [-1.96, 6.931, -1.96], [-5.881, 6.931, -1.96], [1.96, 6.931, -1.96], [5.881, 6.931, -1.96], [1.96, 2.772, 0.0], [-1.96, 2.772, 0.0], [-1.96, 8.317, 0.0], [1.96, 8.317, 0.0], [0.0, 9.703, 0.0], [3.921, 4.158, 0.0], [-3.921, 4.158, 0.0], [0.0, 4.158, 0.0], [3.921, 5.545, 1.96], [0.0, 5.545, 1.96], [-7.841, 5.545, 1.96], [-3.921, 5.545, 1.96], [-5.881, 6.931, 1.96], [5.881, 6.931, 1.96], [-1.96, 6.931, 1.96], [1.96, 6.931, 1.96], [-1.96, 2.772, 3.921], [1.96, 8.317, 3.921], [1.96, 2.772, 3.921], [-1.96, 8.317, 3.921], [3.921, 4.158, 3.921], [0.0, 4.158, 3.921], [0.0, 9.703, 3.921], [-3.921, 4.158, 3.921], [-0.042, 5.559, 5.91], [-3.953, 5.549, 5.869], [3.883, 5.586, 5.865], [-0.021, 0.04, 5.845], [5.862, 6.958, 5.91], [1.924, 6.94, 5.882], [-5.91, 6.961, 5.875], [-2.006, 6.932, 5.854], [-3.925, 4.142, 7.808], [-0.029, 9.678, 7.73], [-2.053, 8.444, 7.704], [1.932, 8.353, 7.823], [3.818, 4.219, 7.822], [-1.965, 2.774, 7.912], [-0.094, 4.255, 7.947], [1.857, 2.858, 7.801], [-2.109, 7.146, 9.634], [-3.968, 5.649, 9.644], [-0.029, 10.975, 9.689], [3.823, 5.657, 9.745], [5.9, 6.863, 9.846], [-5.971, 6.879, 9.614], [1.866, 7.058, 9.825], [-0.172, 5.773, 9.879], [1.372, 2.829, 11.605], [-3.637, 4.368, 11.668], [-2.35, 8.152, 11.936], [0.123, 10.074, 11.958], [3.637, 5.062, 12.058], [1.958, 7.631, 12.199], [-0.602, 5.594, 12.237], [-1.626, 1.618, 12.258], [-5.035, 6.392, 12.205], [-5.502, 4.214, 13.707], [-0.251, 7.931, 13.756], [4.088, 7.31, 13.818], [-2.82, 6.091, 13.75], [5.849, 4.852, 13.768], [-1.121, 3.618, 13.819], [3.26, 3.015, 13.714], [0.579, 1.141, 13.737], [1.513, 5.468, 13.825], [-5.043, 6.391, 14.587], [-0.673, 5.795, 14.679], [1.049, 3.319, 14.632], [1.909, 7.617, 14.677], [-1.571, 1.447, 14.68], [-3.293, 3.915, 14.639], [-2.43, 8.246, 14.663], [0.179, 10.087, 14.663], [3.686, 5.174, 14.704], [0.185, 4.547, 15.616], [1.926, 2.083, 15.54], [-4.172, 5.157, 15.539], [1.049, 8.86, 15.6], [-1.56, 7.016, 15.6], [7.153, 5.774, 15.604], [-2.433, 2.696, 15.62], [2.795, 6.396, 15.637], [4.541, 3.928, 15.609], [0.613, 6.711, 16.423], [-0.249, 2.382, 16.402], [-3.746, 7.314, 16.382], [-6.345, 5.475, 16.38], [-1.999, 4.864, 16.405], [3.221, 8.561, 16.402], [-1.126, 9.167, 16.405], [2.365, 4.228, 16.404], [4.98, 6.083, 16.427], [2.793, 6.4, 18.262], [0.178, 4.55, 18.258], [-2.437, 2.705, 18.261], [1.048, 8.868, 18.268], [-1.568, 7.018, 18.267], [-4.181, 5.17, 18.258], [7.153, 5.781, 18.264], [4.536, 3.93, 18.269], [1.924, 2.083, 18.262], [0.614, 6.708, 19.045], [-2.002, 4.859, 19.046], [3.226, 8.558, 19.048], [-1.128, 9.175, 19.049], [-3.744, 7.323, 19.054], [-6.358, 5.475, 19.052], [4.969, 6.093, 19.044], [2.358, 4.242, 19.046], [-0.259, 2.395, 19.046], [1.483, 5.477, 20.053], [-1.129, 3.629, 20.051], [4.098, 7.328, 20.053], [-0.26, 7.944, 20.053], [-2.874, 6.092, 20.057], [-5.484, 4.248, 20.054], [5.842, 4.86, 20.052], [3.225, 3.01, 20.055], [0.615, 1.164, 20.053], [-0.694, 5.787, 20.839], [-3.307, 3.936, 20.841], [1.918, 7.635, 20.84], [-2.439, 8.252, 20.841], [-5.053, 6.402, 20.841], [0.178, 10.1, 20.846], [3.664, 5.167, 20.835], [1.048, 3.318, 20.831], [-1.562, 1.471, 20.837]]}}], "notes_on_the_results": {"notes": ["the chemical potentials given are in the middle of the range that the two crystals allow; the search could add or remove atoms at those, as if from a reservoir, and the interface energy includes what that gained; had the two crystals been their only source, with pure elements left over, the same cells would give about 1.9 J/m², or less if those elements reacted in turn"]}, "run_times": ["structure search with the learned potential PET-MAD, 9 runs (95 to 224 atoms): 631 to 1,701 s each on 16 vCPUs (AMD EPYC).", "r²SCAN relaxation in our DFT code, 3 runs (95 to 214 atoms): 209 to 748 s each on 16 vCPUs (AMD EPYC, Intel Xeon).", "r²SCAN single point in our DFT code (95 atoms): 295 s on 16 vCPUs (Intel Xeon).", "r²SCAN single point in our DFT code (152 atoms): 503 s on 16 vCPUs (Intel Xeon).", "r²SCAN single point in our DFT code (214 atoms): 164 s on 60 vCPUs (AMD EPYC)."]}